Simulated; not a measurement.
{"formula": "EuFe2P2", "space_group": "I4/mmm", "property": "Raman spectrum", "method": {"name": "harmonic modes at Γ, from force constants by displacements in r²SCAN", "program": "The DFT code, with our own scripts for the modes and their symmetries", "known_error": "In our tests on 8 metals, half of 23 measured Raman lines were met within 2.1%, but three were 13 to 15% off."}, "notes": ["Only a few kinds of bond are examined in naming a mode's motion, so it may also stretch others.", "The lines' areas aren't calculated.", "The magnetic order has less symmetry than the atoms, and the modes are averaged over its domains, so any splitting that it causes is left out.", "Scattering by magnons is left out.", "The k-points can move a metal's low modes far: in our tests a denser mesh raised one by half in one metal, and made a large imaginary one real in another.", "The remaining notes are on the crystal's structure and ground state.", "r²SCAN can make the volume of a compound of divalent Eu 5% too small.", "r²SCAN puts europium's filled 4f states too high, which often closes a gap.", "In square sheets of Fe in tetrahedra, r²SCAN gives moments that are too large, and often a gap. Real crystals with such sheets are mostly metals, with smaller moments or, as in FeSe and LiFeAs, no magnetic order.", "r²SCAN can give a metal moments that are too large, or that the real one lacks, and can choose the wrong order."], "caution": "Some of these results are doubtful; see the notes after them.", "values": {"lines_allowed_by_symmetry": 4, "strongest_line_cm-1": null, "strongest_line_percent_of_area": null, "strongest_line_efficiency_1e-9_per_cm_per_sr": null, "total_efficiency_1e-9_per_cm_per_sr": null, "lines": [{"frequency_cm-1": 180, "symmetry": "Eg", "kinetic_energy_and_motion": "Fe 56%, P 44%"}, {"frequency_cm-1": 233, "symmetry": "B1g", "kinetic_energy_and_motion": "Fe 100%"}, {"frequency_cm-1": 284, "symmetry": "A1g", "kinetic_energy_and_motion": "P 100%"}, {"frequency_cm-1": 363, "symmetry": "Eg", "kinetic_energy_and_motion": "P 56%, Fe 44%; stretches Fe–P"}], "optical_modes_by_where_symmetry_allows_them": {"Raman": "A1g + B1g + 2Eg", "infrared": "2A2u + 2Eu"}}, "structure": {"cell": {"a": 3.811, "c": 11.41}, "sites": [["Eu", "2a", 0, 0, 0], ["Fe", "4d", 0, 0.5, 0.25], ["P", "4e", 0, 0, 0.3576]], "relaxed_in": "r²SCAN", "starting_structure": "a calculated one from the Materials Project"}, "ground_state": {"method": "r²SCAN", "program": "dft", "energy_above_hull_meV_per_atom": 0, "magnetic_order": "antiferromagnetic"}, "notes_on_the_results": {"notes": ["In frozen waves, with the same functional and other k-points, the mode nearest to the one at 180 cm⁻¹ lies at 202, so that frequency is doubtful.", "In r²SCAN the crystal has no gap, so any laser would be in resonance.", "A separate calculation of its harmonic spectrum, by frozen waves, found no imaginary mode at its own wavevectors.", "The remaining notes are on the crystal's structure and ground state.", "In its magnetic order, a distortion strains the crystal by up to 1.2%, which is averaged out in the structure that is given."]}, "run_times": {"this_property": ["r²SCAN finite-difference Γ-point phonons with their ground state (10 atoms, 560 k-points, spin-polarised): 35 min on 16 vCPUs (Intel Xeon)."]}}